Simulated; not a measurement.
{"formula": "RhV2Se4", "space_group": "C2/m", "property": "magnetic ground state among collinear orders", "method": {"name": "r²SCAN", "program": "dft", "known_error": "On metals of V to Ni other than oxides and halides in our tests, it told rightly whether a magnet has a net moment or is an antiferromagnet in 82 of 96, made strong magnets' net moments 14% too large on average, and gave moments to 13 of 22 that have no magnetic order. Its competing phases and elements may have used any of our builds. Put on one zero, their energies agreed within 0.13 meV per atom in nine of ten, but about one magnetic run in fifty ended in another state."}, "notes": ["The moments are spins alone, and a site's is that within a sphere whose radius is about 0.4 of its atom's shortest bond.", "A label such as Se1 counts that element's sites, in the structure's order.", "Plain r²SCAN's moments in the antiferromagnetic metals that we tested were about right where the measured ones are large, but 1 to 2 μB too high where those are about 2 μB or less. Plain r²SCAN also gives moments, small or large, to many metals that have no magnetic order.", "Without a U, r²SCAN can turn an insulating sulfide or selenide with moments into a metal, as r²SCAN did GaV₄S₈ in our tests, though most such metals had no gap in HSE06 either."], "caution": "Some of these results are doubtful; see the notes after them.", "values": {"magnetic_order": "antiferromagnetic", "kind_of_order_is_decided_in_this_method": true, "net_moment_μB_per_formula_unit": 0.0, "site_moments_μB": {"Rh": [0.05, -0.05], "V": [1.82, -1.82], "Se1": [0.04, -0.04]}, "list_of_orders": [{"order": "spins opposed in half of the V–V pairs at 3.16 Å, half at 4.12 Å, all at 5.53 Å and all at 6.13 Å", "energy_meV_per_magnetic_atom": -45}, {"order": "the ground state's order (spins opposed in half of the V–V pairs at 3.16 Å, half at 4.12 Å, all at 5.53 Å and none at 6.13 Å)", "energy_meV_per_magnetic_atom": -43}, {"order": "spins opposed in half of the V–V pairs at 3.16 Å, half at 4.12 Å, none at 5.53 Å and all at 6.13 Å", "energy_meV_per_magnetic_atom": -34}, {"order": "spins opposed in half of the V–V pairs at 3.16 Å, half at 4.12 Å, none at 5.53 Å and none at 6.13 Å", "energy_meV_per_magnetic_atom": -33}, {"order": "parallel spins", "energy_meV_per_magnetic_atom": 0}, {"order": "spins opposed in all of the V–V pairs at 3.16 Å, none at 4.12 Å, all at 5.53 Å and none at 6.13 Å", "energy_meV_per_magnetic_atom": 22}]}, "structure": {"cell": {"a": 12.921, "b": 3.592, "c": 6.288, "beta": 116.13}, "sites": [["Rh", "2a", 0, 0, 0], ["V", "4i", 0.2613, 0, 0.3037], ["Se", "4i", 0.1099, 0, 0.4436], ["Se", "4i", 0.365, 0, 0.0223]], "relaxed_in": "r²SCAN", "starting_structure": "a calculated one, made by putting other elements into a structure from the Materials Project or the Crystallography Open Database and relaxing it with the learned potential PET-OMat"}, "ground_state": {"method": "r²SCAN", "program": "dft", "energy_above_hull_meV_per_atom": 42}, "notes_on_the_results": {"notes": ["By their coarse meshes of k-points, the list's energies can be several meV off.", "Spins are opposed in half of the V–V pairs at 3.17 Å and in all at 3.59 Å. The spins form (110) layers 1.6 to 1.8 Å apart, two up and two down.", "This is the lowest state found from 23 collinear starts. The list's distances and energies, per V, are from rougher runs with fewer k-points, on one structure close to the final one. With the two compared states relaxed and with the full k-points, this state lies 30 meV per V below parallel spins. The order that is lowest in the list ends 0.1 meV per V above this one. The list leaves out further states, from +4.0 up.", "In its magnetic order, a distortion strains the crystal by up to 0.3% and shifts atoms by up to 0.04 Å, which is averaged out in the structure that is given. Before that averaging, V has 6 Se at 2.46 to 2.70 Å."]}}